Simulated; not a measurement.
{"material": "amorphous SiO₂/largely crystalline HfO₂ with an oxide layer of 50% Bi and 50% Ge", "family": "dipole layers between amorphous silica and largely crystalline hafnia", "design": {"dopant": "Ge", "codopant": "Bi", "share": 50}, "added_cations_1e14_per_cm2": {"Bi": 3.63, "Ge": 3.63}, "method": "Learned potentials made this structure. NEP89 quenched the two films, and PET-MAD relaxed them, and then, with every mass set to 25 u, melted the middle of the stack at 5000 K, held it at 3200 K for 4.5 ps, cooled it to 1400 K in 9 ps and then to 100 K, and relaxed it. r²SCAN at 500 eV (PAW, Γ point, dipole correction) then relaxed it for up to 12 steps, towards 0.12 eV/Å. Atoms tagged 0 stayed where the potentials put them, and those tagged 2 moved as one body. The undoped stacks' and crystalline oxides' values were calculated beforehand in the DFT code, with the same PAW files. A threshold shift is the vacuum step of a blank, which is the same stack with a layer of HfO₂, less this stack's.", "check_against_measurements": "This method missed its check: for six elements, differences between mean shifts were 0.32 V off, where 0.25 was allowed and predicting no change gives 0.44. That supports a large change's direction, and not its size. The other quantities are unchecked. No measured shift was compared for Bi. No measured shift was compared for Ge.", "limits": "There is no silicon channel, gate metal or fixed charge, and the layer was put at the interface by hand. The potentials have no explicit long-range electrostatics. PET-MAD's energies favour large dipoles more than r²SCAN's do, so it probably exaggerates differences between layers. The slab's free faces can set its gap. The melt's height is fixed by an assumed volume for each oxide, which the added thickness mostly repeats.", "note": "This is one small glass. Its step scatters from glass to glass by 0.6 to 1.2 V, depending on the layer, so only the mean of many is a prediction. A state's shares are as the DFT code divides it among the atoms, and another division would give other shares.", "zero_of_the_shifts": "The blank only adds HfO₂ to HfO₂, which should shift nothing, yet its vacuum step lies 0.26 ± 0.05 V from that of the stack with no layer, for an unknown cause. So the zero of these shifts is unsure by about that much, and those from the blank were mostly more negative than the measured ones.", "threshold_shift_of_all_cells_V": {"mean": -0.493, "standard_error": 0.067, "cells": 128, "mean_from_the_stack_with_no_layer": -0.228}, "r2SCAN": {"vacuum_step_hafnia_less_silica_eV": -0.729, "slab_gap_eV": 3.632, "highest_filled_state_shares": {"O": 0.88, "Si": 0.02, "Hf": 0.02, "Ge": 0.01, "Bi": 0.08}, "lowest_empty_state_shares": {"O": 0.52, "Si": 0.0, "Hf": 0.1, "Ge": 0.26, "Bi": 0.11}, "threshold_shift_V": -0.547, "largest_force_left_eV_per_angstrom": 0.107, "dopants": {"Bi": {"effective_coordination_number": 3.39, "oxygen_bond_angstrom": 2.163, "share_of_its_oxygens_on_Si": 0.67, "share_of_its_oxygens_on_Hf": 0.17}, "Ge": {"effective_coordination_number": 4.31, "oxygen_bond_angstrom": 1.798, "share_of_its_oxygens_on_Si": 0.06, "share_of_its_oxygens_on_Hf": 0.81}}, "Si_O_Si_bridges": 41, "oxygens_on_one_Si": 14, "O_O_bonds": 0}, "structure_from_the_learned_potentials": {"cell_angstrom": [10.5, 10.5, 29.0], "elements": "O O O O O O Si O Si Si Si O O O O O Si Si Si O O O O O O Si Si Si O O O Si O O O O Si O O O O Si O O O O Si Si O O Si Si O O Si O O O O O Si Si Si Si O O O Si O O O Si O O Hf O O Hf Hf Hf O O O Hf O O O O Hf O O O Hf O O Hf O O O O Hf O Hf O O Hf O O O O O O Hf Hf Hf O Hf Hf O O O Hf Hf O Hf O O O Hf O Hf O O O O O O O O Hf Hf O O Hf O O O Ge Bi O O Ge O O O Ge O Bi O Ge O O O Bi O Bi", "tags": "0100011001001011101011011001110111101000011011110111000011000001101010102222111211211221221221212221112212222111221111111222111212112121212222111111111111111111111111", "positions_angstrom": [[2.609, 7.785, 8.058], [6.315, 7.624, 11.81], [5.663, 5.964, 8.275], [4.306, 8.141, 6.11], [8.296, 1.01, 5.947], [7.66, 0.633, 12.62], [8.721, 4.828, 11.325], [8.242, 5.737, 7.27], [5.286, 4.387, 8.209], [9.647, 3.112, 13.808], [10.488, 8.053, 6.224], [6.395, 3.799, 7.2], [2.99, 1.421, 11.841], [2.153, 3.563, 5.49], [5.358, 3.66, 9.622], [9.214, 0.819, 10.463], [4.051, 1.997, 12.963], [8.825, 5.439, 5.784], [1.235, 7.251, 8.863], [3.838, 4.085, 7.547], [4.138, 1.084, 9.532], [3.102, 7.455, 12.271], [0.274, 1.742, 5.78], [7.19, 4.335, 11.282], [5.684, 9.367, 18.297], [6.728, 1.001, 6.277], [0.624, 3.317, 6.024], [5.09, 9.992, 16.882], [7.628, 7.069, 9.548], [0.35, 2.738, 9.751], [6.477, 1.127, 7.905], [5.52, 0.407, 9.008], [7.99, 9.966, 15.08], [6.54, 0.075, 10.228], [5.187, 2.842, 12.145], [6.797, 8.0, 7.294], [0.252, 4.229, 9.085], [1.538, 8.068, 5.706], [9.853, 0.628, 7.974], [2.889, 5.972, 6.035], [6.051, 10.086, 5.853], [2.059, 8.53, 11.605], [1.41, 0.503, 9.776], [4.785, 4.361, 5.13], [0.924, 0.071, 15.372], [3.094, 2.887, 13.923], [2.898, 0.58, 10.475], [10.446, 1.173, 9.45], [9.567, 6.902, 5.486], [9.377, 4.726, 9.823], [7.907, 0.071, 11.142], [7.774, 7.545, 11.113], [9.976, 4.324, 5.454], [4.895, 9.647, 8.175], [7.15, 6.618, 8.087], [6.222, 2.207, 5.293], [1.138, 9.225, 12.67], [1.229, 7.876, 10.342], [7.487, 4.775, 5.021], [0.604, 3.731, 7.578], [3.409, 4.463, 6.013], [5.507, 8.925, 6.856], [6.265, 3.812, 5.579], [5.606, 4.046, 11.191], [3.164, 9.522, 10.865], [0.049, 7.833, 7.876], [4.963, 0.908, 13.751], [2.859, 7.511, 6.475], [8.448, 9.011, 11.22], [9.984, 9.557, 5.875], [5.145, 8.888, 15.729], [9.77, 0.587, 6.367], [8.865, 3.622, 21.965], [1.872, 8.873, 21.972], [7.115, 10.286, 22.45], [3.615, 1.227, 23.979], [7.206, 6.884, 16.567], [1.91, 3.358, 19.893], [3.439, 5.837, 18.501], [5.367, 2.374, 23.553], [0.076, 10.078, 20.256], [3.64, 0.116, 17.302], [3.62, 8.918, 23.93], [8.336, 8.491, 16.416], [2.467, 8.083, 15.878], [1.868, 6.151, 22.162], [7.118, 6.477, 23.974], [9.06, 4.658, 18.369], [7.117, 5.036, 22.449], [1.868, 3.623, 21.968], [10.206, 8.241, 15.842], [5.37, 3.62, 21.966], [3.616, 10.286, 22.454], [0.139, 7.483, 20.218], [8.867, 8.87, 21.968], [6.792, 1.204, 14.557], [0.118, 6.477, 23.977], [5.366, 0.899, 22.165], [7.117, 1.228, 23.975], [3.576, 2.238, 20.254], [0.148, 5.949, 18.78], [4.689, 5.304, 11.55], [8.866, 2.374, 23.55], [3.618, 3.668, 23.924], [3.522, 7.478, 20.019], [1.869, 7.622, 23.554], [1.867, 0.9, 22.164], [0.116, 1.228, 23.977], [3.619, 6.475, 23.975], [6.468, 4.131, 17.868], [7.228, 2.226, 19.948], [5.356, 6.525, 18.695], [0.117, 10.287, 22.453], [3.617, 5.036, 22.449], [8.88, 8.565, 19.844], [6.289, 0.589, 16.601], [5.426, 3.358, 19.758], [7.341, 5.95, 18.363], [7.115, 4.711, 20.29], [8.457, 9.592, 18.092], [5.29, 1.467, 18.826], [5.368, 7.623, 23.55], [1.867, 2.373, 23.552], [0.116, 8.919, 23.928], [5.418, 8.213, 19.912], [3.421, 10.046, 20.104], [9.117, 7.2, 18.23], [8.867, 0.898, 22.162], [1.822, 8.558, 19.784], [5.365, 8.871, 21.966], [7.179, 0.642, 18.644], [7.21, 9.98, 20.319], [5.368, 6.148, 22.16], [0.147, 4.762, 20.395], [7.115, 8.919, 23.925], [3.603, 4.786, 20.281], [7.117, 3.67, 23.927], [1.656, 4.606, 18.317], [0.114, 3.67, 23.924], [0.117, 5.038, 22.45], [8.868, 7.623, 23.554], [8.868, 6.15, 22.163], [7.274, 7.377, 19.999], [8.892, 3.337, 19.87], [9.503, 3.949, 12.418], [8.734, 6.405, 11.764], [1.167, 5.618, 9.095], [3.578, 0.92, 18.962], [4.58, 7.19, 10.738], [9.173, 1.533, 18.41], [4.071, 3.71, 18.059], [0.232, 0.863, 19.004], [0.094, 3.903, 14.87], [8.255, 2.564, 14.414], [0.163, 1.792, 13.564], [1.16, 9.119, 16.335], [1.849, 1.598, 18.561], [4.088, 7.279, 14.906], [4.222, 5.589, 16.41], [5.164, 4.0, 16.646], [1.806, 7.108, 18.283], [1.015, 9.651, 18.057], [0.167, 2.263, 20.214], [1.583, 2.424, 15.276], [5.645, 2.999, 15.378], [9.997, 10.189, 13.682]]}, "structure_after_r2SCAN": {"cell_angstrom": [10.5, 10.5, 29.0], "elements": "O O O O O O Si O Si Si Si O O O O O Si Si Si O O O O O O Si Si Si O O O Si O O O O Si O O O O Si O O O O Si Si O O Si Si O O Si O O O O O Si Si Si Si O O O Si O O O Si O O Hf O O Hf Hf Hf O O O Hf O O O O Hf O O O Hf O O Hf O O O O Hf O Hf O O Hf O O O O O O Hf Hf Hf O Hf Hf O O O Hf Hf O Hf O O O Hf O Hf O O O O O O O O Hf Hf O O Hf O O O Ge Bi O O Ge O O O Ge O Bi O Ge O O O Bi O Bi", "tags": "0100011001001011101011011001110111101000011011110111000011000001101010102222111211211221221221212221112212222111221111111222111212112121212222111111111111111111111111", "positions_angstrom": [[2.609, 7.785, 8.058], [6.322, 7.696, 11.785], [5.663, 5.964, 8.275], [4.306, 8.141, 6.11], [8.296, 1.01, 5.947], [7.633, 0.667, 12.438], [8.752, 4.819, 11.333], [8.242, 5.737, 7.27], [5.286, 4.387, 8.209], [9.757, 3.136, 13.789], [10.488, 8.053, 6.224], [6.395, 3.799, 7.2], [2.978, 1.393, 11.803], [2.153, 3.563, 5.49], [5.348, 3.703, 9.632], [9.287, 0.778, 10.43], [4.076, 1.933, 12.914], [8.825, 5.439, 5.784], [1.239, 7.247, 8.851], [3.838, 4.085, 7.547], [4.192, 1.109, 9.528], [3.142, 7.421, 12.158], [0.274, 1.742, 5.78], [7.25, 4.247, 11.263], [5.726, 9.184, 17.851], [6.728, 1.001, 6.277], [0.624, 3.317, 6.024], [5.151, 9.865, 16.46], [7.619, 7.038, 9.555], [0.369, 2.74, 9.744], [6.477, 1.127, 7.905], [5.54, 0.389, 8.997], [8.08, 9.873, 14.786], [6.603, -0.036, 10.131], [5.2, 2.78, 12.076], [6.797, 8.0, 7.294], [0.272, 4.233, 9.086], [1.538, 8.068, 5.706], [9.853, 0.628, 7.974], [2.889, 5.972, 6.035], [6.051, 10.086, 5.853], [2.112, 8.53, 11.53], [1.47, 0.516, 9.691], [4.785, 4.361, 5.13], [1.052, 0.047, 15.152], [3.181, 2.865, 13.892], [2.937, 0.57, 10.432], [10.496, 1.173, 9.42], [9.567, 6.902, 5.486], [9.413, 4.752, 9.827], [7.963, 0.021, 11.034], [7.785, 7.54, 11.11], [9.976, 4.324, 5.454], [4.895, 9.647, 8.175], [7.15, 6.618, 8.087], [6.222, 2.207, 5.293], [1.261, 9.256, 12.616], [1.216, 7.88, 10.32], [7.487, 4.775, 5.021], [0.604, 3.731, 7.578], [3.409, 4.463, 6.013], [5.507, 8.925, 6.856], [6.265, 3.812, 5.579], [5.653, 4.024, 11.205], [3.214, 9.497, 10.755], [0.049, 7.833, 7.876], [4.968, 0.776, 13.598], [2.859, 7.511, 6.475], [8.517, 8.976, 11.17], [9.984, 9.557, 5.875], [5.239, 8.823, 15.26], [9.77, 0.587, 6.367], [8.927, 3.453, 21.509], [1.934, 8.704, 21.516], [7.177, 10.117, 21.995], [3.677, 1.058, 23.523], [7.242, 6.735, 16.108], [1.971, 3.193, 19.445], [3.499, 5.677, 18.053], [5.429, 2.205, 23.097], [0.121, 9.904, 19.824], [3.706, -0.001, 16.87], [3.682, 8.749, 23.474], [8.452, 8.306, 15.986], [2.622, 7.976, 15.49], [1.93, 5.982, 21.707], [7.18, 6.308, 23.519], [9.107, 4.492, 17.921], [7.178, 4.867, 21.993], [1.929, 3.454, 21.512], [10.334, 8.176, 15.365], [5.432, 3.451, 21.51], [3.678, 10.117, 21.998], [0.193, 7.29, 19.756], [8.928, 8.702, 21.513], [6.858, 1.145, 14.294], [0.18, 6.308, 23.521], [5.427, 0.73, 21.709], [7.179, 1.059, 23.519], [3.623, 2.073, 19.833], [0.21, 5.77, 18.299], [4.823, 5.328, 11.632], [8.928, 2.205, 23.094], [3.68, 3.5, 23.468], [3.589, 7.304, 19.568], [1.931, 7.453, 23.099], [1.929, 0.732, 21.708], [0.178, 1.06, 23.521], [3.681, 6.306, 23.519], [6.508, 3.967, 17.444], [7.312, 2.057, 19.518], [5.42, 6.346, 18.264], [0.179, 10.119, 21.997], [3.679, 4.867, 21.993], [8.946, 8.38, 19.394], [6.335, 0.494, 16.258], [5.494, 3.176, 19.326], [7.402, 5.785, 17.889], [7.18, 4.537, 19.844], [8.511, 9.415, 17.656], [5.364, 1.265, 18.481], [5.43, 7.454, 23.095], [1.929, 2.205, 23.097], [0.178, 8.75, 23.472], [5.489, 8.029, 19.464], [3.462, 9.874, 19.664], [9.197, 7.043, 17.733], [8.929, 0.729, 21.706], [1.88, 8.369, 19.355], [5.427, 8.702, 21.51], [7.254, 0.472, 18.227], [7.27, 9.787, 19.876], [5.43, 5.979, 21.704], [0.22, 4.595, 19.928], [7.176, 8.75, 23.469], [3.657, 4.614, 19.824], [7.179, 3.501, 23.471], [1.717, 4.418, 17.843], [0.176, 3.501, 23.468], [0.179, 4.869, 21.994], [8.93, 7.454, 23.098], [8.93, 5.981, 21.707], [7.352, 7.191, 19.532], [8.957, 3.173, 19.422], [9.587, 3.994, 12.412], [8.699, 6.389, 11.789], [1.201, 5.614, 9.077], [3.64, 0.758, 18.544], [4.645, 7.15, 10.671], [9.249, 1.354, 17.964], [4.114, 3.489, 17.616], [0.295, 0.685, 18.578], [0.156, 3.93, 14.882], [8.401, 2.46, 14.316], [0.329, 1.885, 13.484], [1.298, 8.988, 15.94], [1.904, 1.424, 18.139], [4.239, 7.149, 14.506], [4.264, 5.424, 16.01], [5.202, 3.857, 16.227], [1.871, 6.938, 17.832], [1.09, 9.47, 17.669], [0.228, 2.088, 19.783], [1.661, 2.416, 15.245], [5.788, 2.932, 14.946], [10.115, 10.292, 13.514]]}, "run_times": ["melt and quench of 2 cells with the learned potential PET-MAD, 64 runs (166 atoms): 2,166 to 7,622 s each on 4 vCPUs (AMD EPYC, Intel Xeon).", "r²SCAN relaxation, 128 runs (166 atoms): 136 to 1,329 s each on 16 vCPUs (AMD EPYC, Intel Xeon).", "HSE06 single point, 4 runs (166 atoms): 404 to 640 s each on 16 vCPUs (AMD EPYC, Intel Xeon)."]}